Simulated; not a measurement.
{"formula": "YCo3Al2", "space_group": "P6/mmm", "property": "electric field gradients and quadrupole couplings", "method": {"name": "r²SCAN", "program": "dft", "known_error": "In our tests on 74 crystals, none a known magnet or with a U, 83 quadrupole couplings lay typically 10% from the measured ones, but small ones can be far off, and in four salts with nearly degenerate d orbitals Fe's Mössbauer splittings were mostly 1.6 to 3 times too large."}, "notes": ["The gradients are for atoms at rest. Vzz is the tensor's principal value of largest size. A coupling is the size of eQVzz/h, for the isotope's tabulated quadrupole moment Q (Stone, IAEA, INDC(NDS)-0833, 2021).", "The gradients are those of the magnetic state, whose order, uneven filling of the orbitals or slight distortion can give a site a gradient or an asymmetry that the structure's symmetry forbids. Where it makes a site's atoms differ, the largest is given. An NQR line leaves out the hyperfine field of that order, which would split it.", "The remaining notes are on the crystal's structure and ground state.", "r²SCAN puts the magnetic metals Cr, Fe and Co too low in energy beside many of their compounds, so one that has been made can seem unstable, most of all where that element is among its competing phases.", "r²SCAN can give a metal moments that are too large, or that the real one lacks, and can choose the wrong order."], "caution": "Some of these results are doubtful; see the notes after them.", "values": {"sites": {"Y": {"Vzz_1e21_V_per_m2": 0.8, "asymmetry": 0.0}, "Co": {"Vzz_1e21_V_per_m2": 4.91, "asymmetry": 0.13, "isotope": "59Co", "quadrupole_coupling_size_MHz": 49.9, "highest_NQR_line_MHz": 10.7}, "Al": {"Vzz_1e21_V_per_m2": -2.55, "asymmetry": 0.0, "Vzz_axis": "along c", "isotope": "27Al", "quadrupole_coupling_size_MHz": 9.05, "highest_NQR_line_MHz": 2.71}}}, "structure": {"cell": {"a": 5.186, "c": 3.799}, "sites": [["Y", "1a", 0, 0, 0], ["Co", "3g", 0.5, 0, 0.5], ["Al", "2c", "1/3", "2/3", 0]], "relaxed_in": "r²SCAN", "starting_structure": "a guess, made by putting other elements into a known structure and scaling its cell"}, "ground_state": {"method": "r²SCAN", "program": "dft", "energy_above_hull_meV_per_atom": 89, "magnetic_order": "antiferromagnetic"}, "notes_on_the_results": {"notes": ["By Löwdin's projections, Al's p orbital along the axis of Vzz holds 0.91 electrons, and the two across it 0.81 each on average. These counts move charge from anions to cations, so they compare only between sites with like neighbours, and to about 0.03 electron. In our tests an imbalance of under 0.2 electron followed the gradient poorly.", "At Y and Co, a coarser mesh of k-points may change the gradient by up to a quarter, or by 0.04 × 10²¹ V/m² where it is small.", "The remaining notes are on the crystal's structure and ground state.", "The crystal's relaxation moved far from the starting structure.", "Another structure of this formula, one built by analogy with a form of YCo₃Ga₂, in space group P6/mmm too but with its atoms arranged differently, lies 39 meV per atom below the crystal."]}, "run_times": {"this_property": ["r²SCAN single point with electric field gradients, 2 runs (12 atoms, spin-polarised): 11 s (700 k-points) and 15 s (1,296 k-points) on 16 vCPUs (AMD EPYC).", "r²SCAN single point (12 atoms, 700 k-points, spin-polarised): 22 s on 16 vCPUs (AMD EPYC).", "Together these used 13 vCPU-minutes."]}}